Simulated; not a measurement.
{"formula": "Ti6CuZn", "space_group": "P4/mmm", "property": "electric field gradients and quadrupole couplings", "method": {"name": "r²SCAN", "program": "dft", "known_error": "In our tests on 74 crystals, none a known magnet or with a U, 83 quadrupole couplings lay typically 10% from the measured ones, but small ones can be far off, and in four salts with nearly degenerate d orbitals Fe's Mössbauer splittings were mostly 1.6 to 3 times too large."}, "notes": ["The gradients are for atoms at rest. Vzz is the tensor's principal value of largest size. A coupling is the size of eQVzz/h, for the isotope's tabulated quadrupole moment Q (Stone, IAEA, INDC(NDS)-0833, 2021). A site's number counts its element's sites in the structure's order."], "caution": "Some of these results are doubtful; see the notes after them.", "values": {"sites": {"Ti1": {"Vzz_1e21_V_per_m2": -0.86, "asymmetry": 0.97, "isotope": "49Ti", "quadrupole_coupling_size_MHz": 5.13, "highest_NQR_line_MHz": 0.987}, "Ti2": {"Vzz_1e21_V_per_m2": 0.48, "asymmetry": 0.68, "isotope": "49Ti", "quadrupole_coupling_size_MHz": 2.86, "highest_NQR_line_MHz": 0.583}, "Ti3": {"Vzz_1e21_V_per_m2": -0.53, "asymmetry": 0.51, "isotope": "49Ti", "quadrupole_coupling_size_MHz": 3.19, "highest_NQR_line_MHz": 0.665}, "Cu": {"Vzz_1e21_V_per_m2": -0.46, "asymmetry": 0.44, "Vzz_axis": "along c", "isotope": "63Cu", "quadrupole_coupling_size_MHz": 2.44, "highest_NQR_line_MHz": 1.26}, "Zn": {"Vzz_1e21_V_per_m2": 0.11, "asymmetry": 0.26, "isotope": "67Zn", "quadrupole_coupling_size_MHz": 0.32, "highest_NQR_line_MHz": 0.095}}}, "structure": {"cell": {"a": 3.989, "c": 7.976}, "sites": [["Ti", "1a", 0, 0, 0], ["Ti", "1b", 0, 0, 0.5], ["Ti", "4i", 0, 0.5, 0.247], ["Cu", "1c", 0.5, 0.5, 0], ["Zn", "1d", 0.5, 0.5, 0.5]], "relaxed_in": "r²SCAN", "starting_structure": "a calculated one from the Alexandria database"}, "ground_state": {"method": "r²SCAN", "program": "dft", "energy_above_hull_meV_per_atom": 74, "magnetic_order": "antiferromagnetic"}, "notes_on_the_results": {"notes": ["By Löwdin's projections, Cu's d orbitals hold 9.63 electrons, and dxy + dx²−y² − (dxz + dyz)/2 − dz² is −0.01, with z along the axis of Vzz. These counts move charge from anions to cations, so they compare only between sites with like neighbours, and to about 0.03 electron. A positive imbalance makes Vzz more positive, but uneven p orbitals, which aren't counted, often outweigh it.", "At Ti1, Ti2, Ti3 and Zn, a coarser mesh of k-points may change the gradient by up to a quarter, or by 0.04 × 10²¹ V/m² where it is small.", "The gradients are those of the magnetic state, whose order, uneven filling of the orbitals or slight distortion can give a site a gradient or an asymmetry that the structure's symmetry forbids. Where it makes a site's atoms differ, the largest is given. Vzz runs from −0.53 to +0.03 at Ti3. An NQR line leaves out the hyperfine field of that order, which would split it.", "Where the asymmetry is near 1, Vzz's sign and axis say little.", "The remaining notes are on the crystal's structure and ground state.", "DFT often gives a metal weak moments that the real one lacks, so this one's may not be real.", "In its magnetic order, a distortion strains the crystal by up to 0.3%, which is averaged out in the structure that is given."]}, "run_times": {"this_property": ["r²SCAN single point with electric field gradients, 2 runs (16 atoms, spin-polarised): 59 s (350 k-points) and 1.7 min (720 k-points) on 16 vCPUs (AMD EPYC).", "r²SCAN single point (16 atoms, 400 k-points, spin-polarised): 75 s on 16 vCPUs (AMD EPYC).", "Together these used 63 vCPU-minutes."]}}